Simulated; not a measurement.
{"formula": "Zn4Se3S", "space_group": "P-43m", "property": "barrier to an atom's migration", "of": {"atom": "S", "mechanism": "interstitial", "path": "the easiest"}, "method": {"name": "r²SCAN in a supercell, on paths from nudged elastic bands in the learned potential PET-MAD", "program": "The DFT code, with UPET 0.3.1 and ASE 3.30 for the paths", "known_error": "For insulators' own interstitials we have compared only four barriers with measurements, and plain r²SCAN was 0.2 to 0.4 eV too low for F in three fluorites, and 0.06 for Ag in AgBr."}, "notes": ["The barrier is the least energy, above the lowest form of one isolated interstitial, at which the hops that were found join into an endless path. The energy to make the interstitial, its binding to other defects, and zero-point motion are left out.", "The supercell has 64 atoms and repeats every 11.2 Å, with the crystal's lattice held. The supercell is neutral, but its interstitial may pass charge to the crystal's bands, and a real one may be charged.", "The potential's own values, the hops' lengths and the size corrections come from structures that the learned potential PET-MAD relaxed and DFT didn't. The potential was trained on r²SCAN.", "Each energy has its own size correction, for the strain between the defect and its periodic copies, which the potential finds in a cell of 256 atoms.", "The atoms may move in turn, so at the saddle the one that moves farthest needn't be in the bottleneck.", "For such a defect a potential can be much farther from DFT than for a simple ion in a salt.", "Fixed settings of the search for hops, unless a run says otherwise: BFGS relaxes the defect's forms to 0.015 eV/Å or for 150 steps, whichever comes first. A band starts with 5 to 9 images between its ends, and has springs of 1 eV/Å² and the improved tangent. FIRE moves it to 0.3 eV/Å or for 25 steps, and then, with its top image climbing and looser limits for the others, to 0.04 eV/Å or for 80 steps. A band that passes a resting place is split there. A top image that hasn't settled is then moved on its own, by BFGS. A hop is given up if its ends relax to other places, if over 0.12 eV/Å is left on its top image, or if an atom jumps over 2.2 Å between images. In a larger cell BFGS relaxes each form and saddle to 0.01 eV/Å or for 110 steps, with a saddle kept from moving along its band. Any band still running 120 minutes into the search is stopped, and so is any relaxation at 180 minutes.", "Fixed settings of DFT's correction of a hop: it takes up to 10 quasi-Newton steps, which start from the potential's force constants and move no atom over 0.2 Å. They end once the next is predicted to change the energy by under 0.02 eV, or 0.06 after the last that is allowed, and that change is added. A saddle whose first forces reach 0.15 eV/Å (rms) is also tested by a step off it, if any step is left.", "The remaining notes are on the crystal's structure and ground state.", "The gap in r²SCAN is typically 20 to 30% too narrow, by our tests."], "caution": "Some of these results are doubtful; see the notes after them.", "structure": {"cell": {"a": 5.597}, "sites": [["Zn", "4e", 0.2436, 0.2436, 0.2436], ["Se", "3c", 0, 0.5, 0.5], ["S", "1a", 0, 0, 0]], "relaxed_in": "r²SCAN", "starting_structure": "an ordered model of a disordered alloy, made by putting other elements into a structure from the Materials Project or the Crystallography Open Database and relaxing it with the learned potential PET-OMat"}, "values": {"barrier_eV": 0.5, "path_crosses_the_crystal": "in all three directions", "hops_calculated_in_DFT": [{"between": "form B and form B", "length_Å": 1.28, "saddle_above_the_lowest_form_eV": 0.45}, {"between": "form A and form B", "atoms_move_by_Å": [2.07, 1.06], "saddle_above_the_lowest_form_eV": 0.5}, {"between": "form A and form B", "atoms_move_by_Å": [2.1, 1.06], "saddle_above_the_lowest_form_eV": 0.74}], "neighbours_of_the_atom_that_moves_farthest": {"at_the_limiting_saddle": "1 Zn at 2.17 Å and 1 Se at 2.37 Å", "nearest_other_atom_there": "S at 2.47 Å", "nearest_Zn_there_had_they_not_moved": "1.51 Å"}, "size_correction_in_the_barrier_eV": 0.03, "by_the_learned_potential_alone": {"barrier_eV": 0.56, "energies_along_the_limiting_hop_without_size_correction_eV": [0.01, 0.16, 0.54, 0.44, 0.28, 0.32, 0.36, 0.26, 0.2], "limiting_hop_bows_by_Å": 0.5}}, "ground_state": {"method": "r²SCAN", "program": "dft", "energy_above_hull_meV_per_atom": 7, "magnetic_order": "none"}, "notes_on_the_results": {"notes": ["As the potential relaxes it, without DFT, the interstitial can rest in several forms. Form A is a pair of S atoms 2.05 Å apart, in place of one on a site of S. Form B, which is 0.20 eV higher, is at (0.10, 0.31, 0.56), with 1 Se at 2.21 Å and 2 Zn at 2.25 to 2.34 Å (1 atom of Se has moved 1.1 Å).", "For the lowest interstitial and the other saddles, DFT's energy is that of a structure which the potential relaxed and DFT didn't, since DFT's forces on it were already small. The path that was followed crosses the crystal along ⟨100⟩. With other hops, which only the potential followed here and puts no higher than the limiting one, a path crosses the crystal in all three directions.", "In the potential, and before any correction for the cell's size, the limiting hop has a resting place on the way, 0.25 eV below the saddle.", "The interstitial and the saddle were both started with a spin, and ended with none.", "On the potential's interstitial and saddle, r²SCAN found forces of 0.05 eV/Å (rms). Relaxing the saddle in r²SCAN moved atoms by up to 0.11 Å. That took 1 step for the saddle.", "Joining hops into one network in all three directions takes 0.50 eV, by a calculation that rests partly on structures which only the potential relaxed.", "In the supercell the potential has 0.54 eV for the saddle that limits its own easiest path, and on the same structures, with no atom moved, a second potential, PET-OMat, has 0.50 eV.", "The search follows a limited number of forms and hops, and can miss a lower path. Of 14 candidate hops, 10 were followed to a saddle, and 1 of those proved to be several hops in a row."]}, "run_times": {"this_property": ["The learned potential PET-MAD, relaxations and nudged elastic bands for an interstitial's hops (65 atoms, at least 10 paths, minima and saddles relaxed again with 257 atoms): 25 min on 16 vCPUs (AMD EPYC).", "The learned potential PET-MAD, finite-difference Hessian to precondition DFT's steps, 4 runs (65 atoms): 37 to 56 s each on 4 vCPUs, summing to 3.1 min.", "r²SCAN single point, 5 runs (65 atoms, 1 k-point, spin-polarised): 18 to 22 s each on 16 vCPUs (AMD EPYC), summing to 1.7 min.", "Together these used 7.3 vCPU-hours."]}}